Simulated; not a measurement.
{"formula": "Pd6PtZn", "space_group": "P4/mmm", "property": "optical response and colour of a metal", "method": {"name": "r²SCAN", "program": "dft", "known_error": "In our tests on 21 metals, its reflectance near 633 nm missed the measured one by 4 percentage points in the median, but by 19 to 28 in copper, TiN and AuAl₂, and in an earlier test by 38 in VN."}, "notes": ["The spectrum is that of independent particles, without local fields or spin–orbit coupling. The free electrons' damping isn't calculated, but taken as 0.1 eV. The transitions between bands are smeared by 0.1 eV, and their lifetimes, which would smooth peaks and dips, are left out.", "A reflectance is a flat surface's at normal incidence, and the colour is that of its mirror reflection in daylight. They and ε are means over polarisations. The film is free-standing and has that mean ε, and the sunlight is AM1.5G. The sphere is far smaller than the wavelength, and a value for a range is a mean over photon energy.", "These are the figures of the magnetic order that is given, and can change much with that order. The plasma energy and colour can be far off if the moments are false.", "The lowest plasmon is taken as the first energy at which ε₁ rises through zero with an ε₂ under 2, or under 5 if that zero is sharp. The strongest peak of energy loss can lie far higher. Over 8 eV ε₁ often grazes zero, so the plasmon can be many eV wide, and another zero could have counted. Its energy hasn't been tested against measurement."], "caution": "The crystal's structure or ground state is in some doubt; see the notes after the results.", "values": {"unscreened_plasma_energy_of_free_electrons_eV": 5.11, "least_unscreened_plasma_energy_over_polarisations_eV": 5.03, "polarisation_of_plasmon_and_onset": "none, as they are those of the mean ε", "lowest_plasmon_eV": 22.82, "interband_onset_eV": null, "reflectance_percent": {"450 nm": 61, "550 nm": 67, "633 nm": 71, "650 nm": 72}, "permittivity_at_633_nm": {"ε1": -15, "ε2": 19}, "interband_ε2": {"0.5 eV": 111, "0.75 eV": 68, "1 eV": 50, "1.25 eV": 37, "1.5 eV": 30, "2 eV": 18, "3 eV": 11, "5 eV": 5.1}, "plasmonic_quality_−ε1/ε2_at_633_nm": 0.81, "colour_CIELAB": {"L*": 86, "a*": 1, "b*": 6, "C*": 6}, "sunlight_absorbed_by_an_opaque_piece_percent": 28, "daylight_through_a_10_nm_film_percent": 24, "width_of_hyperbolic_range_eV": 0.0, "absorption_of_a_small_sphere_in_water_um2_per_um3": {"400 to 700 nm": 17, "700 to 1350 nm": 3.1}, "mean_interband_ε2_from_800_to_2500_nm": 54}, "structure": {"cell": {"a": 5.496, "c": 3.913}, "sites": [["Pd", "2e", 0, 0.5, 0.5], ["Pd", "4j", 0.2525, 0.2525, 0], ["Pt", "1b", 0, 0, 0.5], ["Zn", "1d", 0.5, 0.5, 0.5]], "relaxed_in": "r²SCAN", "starting_structure": "a calculated one from the Alexandria database"}, "ground_state": {"method": "r²SCAN", "program": "dft", "energy_above_hull_meV_per_atom": 22, "magnetic_order": "ferromagnetic", "kind_of_order_is_decided_in_this_method": false}, "notes_on_the_results": {"notes": ["The free electrons' plasma energy is 5.11 eV (5.1 across c and 5.0 along c). The mean ε₁ first rises through zero at 7.54 eV, but with an ε₂ of 2.6 that is too damped to count as a plasmon. With such a loss a zero counts only if its width is under a fifth of its energy, and this one's width is more than that energy. The lowest zero that is sharp, or has little loss, is the plasmon at 22.82 eV.", "The mean ε₂ of the transitions between bands is already over 1 at 0.3 eV, the lowest energy that is looked at, so no onset is given. A clear window, in which it stays under 1 just above the plasmon, is looked for only where the plasmon lies under 5 eV.", "At 633 nm, depending on the polarisation, it reflects 70% across c and 73% along c, a contrast of 2 points by the unrounded values.", "The absorption of a small sphere of it in water has no strong, clear peak between 0.5 and 5 eV, but rises to 99 μm² per μm³ by 5 eV. The sphere's plasmon needs ε₁ near −3.5 and a small ε₂.", "From 7.38 eV to 7.75 eV, ε₁ is negative for one polarisation and positive for another. But to count as hyperbolic it has to be larger in size than ε₂ in both, and no such range is 0.05 eV wide. Within that stretch it comes nearest at 7.49 eV, where ε is −0.11 + 2.6i across c and 0.10 + 2.6i along c.", "The remaining notes are on the crystal's structure and ground state.", "The crystal lies 22 meV per atom above another structure of this formula, one built by analogy with a form of Pd₆PtCu, in space group Fm-3m.", "The magnetic order is undecided, since the lowest states are too close to rank with confidence. DFT often gives a metal weak moments that the real one lacks, so this one's may not be real.", "The moments vanish in a run with spin–orbit coupling, so the magnetic order that is given may exist only without it."]}, "run_times": {"this_property": ["r²SCAN single point with independent-particle optics (8 atoms, 784 k-points, 392-point k-mesh for the optics, 144 bands, k·p interpolation between the k-points, spin-polarised): 4.2 min on 4 vCPUs (AMD EPYC)."]}}